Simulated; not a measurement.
{"formula": "Na3TcCl8", "space_group": "C222", "property": "magnetic ground state among collinear orders", "method": {"name": "r²SCAN+rVV10", "program": "dft", "known_error": "On oxides and halides that come out as metals without a U in our tests, it told rightly whether a magnet has a net moment or is an antiferromagnet in 25 of 44, and gave moments to 32 of 38 that have no magnetic order. Its competing phases and elements may have used any of our builds. Put on one zero, their energies agreed within 0.13 meV per atom in nine of ten, but about one magnetic run in fifty ended in another state."}, "notes": ["The moments are spins alone, and a site's is that within a sphere whose radius is about 0.4 of its atom's shortest bond. That holds only a third to three quarters of a 4d or 5d ion's spin.", "A label such as Cl1 counts that element's sites, in the structure's order.", "The polarisation is averaged over about 0.1 eV.", "Without a U, r²SCAN+rVV10 can turn an insulating oxide or halide with moments into a metal.", "r²SCAN+rVV10 can give a metal moments that are too large, or that the real one lacks, and can choose the wrong order."], "caution": "Some of these results are doubtful; see the notes after them.", "values": {"magnetic_order": "ferromagnetic", "kind_of_order_is_decided_in_this_method": true, "net_moment_μB_per_formula_unit": 2.0, "magnetisation_T": 0.077, "site_moments_μB": {"Tc": 1.88, "Cl1": -0.27, "Cl3": 0.04}, "spin_polarisation_at_fermi_level_percent": 100, "whole_band_gap_of_the_insulating_spin_eV": 2.02, "list_of_orders": [{"order": "parallel spins", "energy_meV_per_magnetic_atom": 0}, {"order": "spins opposed in none of the Tc–Tc pairs at 6.41 Å and half at 8.22 Å", "energy_meV_per_magnetic_atom": 32}, {"order": "spins opposed in none of the Tc–Tc pairs at 6.41 Å and all at 8.22 Å", "energy_meV_per_magnetic_atom": 75}, {"order": "spins opposed in half of the Tc–Tc pairs at 6.41 Å and none at 8.22 Å", "energy_meV_per_magnetic_atom": 78}, {"order": "spins opposed in all of the Tc–Tc pairs at 6.41 Å and none at 8.22 Å", "energy_meV_per_magnetic_atom": 109}]}, "structure": {"cell": {"a": 6.815, "b": 10.859, "c": 8.215}, "sites": [["Na", "2a", 0, 0, 0], ["Na", "4k", 0.25, 0.25, 0.7532], ["Tc", "2d", 0, 0, 0.5], ["Cl", "4g", 0, 0.2493, 0], ["Cl", "4h", 0, 0.2161, 0.5], ["Cl", "8l", 0.2425, -0.0016, 0.7041]], "relaxed_in": "r²SCAN+rVV10", "starting_structure": "a calculated one from the Alexandria database"}, "ground_state": {"method": "r²SCAN+rVV10", "program": "dft", "energy_above_hull_meV_per_atom": 108}, "notes_on_the_results": {"notes": ["By their coarse meshes of k-points, the list's energies can be several meV off.", "This is the lowest state found from 12 collinear starts. The list's distances and energies, per Tc, are from rougher runs with fewer k-points, on the structure relaxed from parallel spins. With the two compared states relaxed and with the full k-points, the best other state of short period (spins opposed in none of the pairs at 6.41 Å and all at 8.22 Å) lies 58 meV per Tc higher. An order that turns over less often, as with two layers up and two down, or unevenly, as with one spin in four, lies closer to parallel spins, at +32 meV per Tc with the full k-points, but isn't counted as the best other state. The list leaves out further states, from +88 up.", "The ground state's Fermi level lies about 0.5 eV below a gap of about 1.1 eV, with 1 hole between them for every 12 atoms. It is a half-metal, with its gap in the minority spin."]}}